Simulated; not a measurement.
{"formula": "C12H10Mn2N4O10", "space_group": "P2_1/c", "property": "Bader charges", "method": {"name": "r²SCAN+rVV10, with Bader's analysis of the density", "program": "our DFT code", "known_error": "In our tests on over 100 crystals, our DFT code's and VASP's mean charges of an element differed by 0.01 e in the median, and by about 0.3 e at most, in perchlorates, where our DFT code's match a calculation with all the electrons."}, "notes": ["Sites are numbered by element in the order of the structure's list, and are given only where an element's atoms differ by 0.05 e or more.", "A Bader charge is not an oxidation state: in a salt it's usually smaller, and in an alloy it also counts how the atoms share the space.", "Our own script averages the atoms' charges, and gives any maximum of the density on a bond between two like atoms of a non-metal or metalloid to those atoms.", "The remaining notes are on the crystal's structure and ground state.", "Without a U, the gap in r²SCAN+rVV10 of a compound with moments on an open d shell can be several times too narrow.", "r²SCAN+rVV10 can choose the wrong magnetic order, or give one to a crystal that really has none."], "values": {"mean_charges_e": {"Mn": 1.58, "C": 0.96, "O": -1.27, "N": -1.32, "H": 0.34}, "charges_of_unlike_sites_e": {"C1": 1.79, "C2": 1.16, "C3": 0.55, "C4": 0.52, "C5": 0.0, "C6": 1.73, "H1": 0.63, "H2": 0.64, "H3": 0.15, "H4": 0.14, "H5": 0.14}, "mean_basin_volumes_Å3": {"Mn": 10.5, "C": 7.8, "O": 16.5, "N": 14.2, "H": 4.0}}, "structure": {"cell": {"a": 7.373, "b": 11.158, "c": 10.814, "beta": 121.44}, "sites": [["Mn", "4e", 0.2025, 0.1745, 0.4848], ["C", "4e", 0.2058, 0.1573, 0.7735], ["C", "4e", 0.2293, 0.0728, 0.8905], ["C", "4e", 0.2509, 0.6167, 0.4746], ["C", "4e", 0.2669, 0.0516, 0.1129], ["C", "4e", 0.2698, 0.5718, 0.6004], ["C", "4e", 0.4106, 0.5477, 0.9635], ["O", "4e", 0.1353, 0.6496, 0.1126], ["O", "4e", 0.1532, 0.2368, 0.28], ["O", "4e", 0.2276, 0.5154, 0.9323], ["O", "4e", 0.244, 0.1155, 0.682], ["O", "4e", 0.4613, 0.6487, 0.9411], ["N", "4e", 0.2354, 0.5442, 0.371], ["N", "4e", 0.2426, 0.1243, 0.0067], ["H", "4e", 0.1627, 0.5982, 0.0511], ["H", "4e", 0.1881, 0.6054, 0.2051], ["H", "4e", 0.2516, 0.7119, 0.4557], ["H", "4e", 0.2774, 0.0955, 0.2059], ["H", "4e", 0.2862, 0.6313, 0.6846]], "relaxed_in": "r²SCAN+rVV10", "starting_structure": "a measured one from the Crystallography Open Database"}, "ground_state": {"method": "r²SCAN+rVV10", "program": "our DFT code", "energy_above_hull_meV_per_atom": 176, "magnetic_order": "antiferromagnetic"}, "notes_on_the_results": {"notes": ["The remaining notes are on the crystal's structure and ground state.", "Its volume ends 5% smaller than in the measured structure from which it began. The calculation leaves out thermal and zero-point expansion."]}, "run_times": {"this_property": ["Our DFT code, r²SCAN+rVV10 single point with Bader charges (76 atoms, 60 k-points, spin-polarised): 3.9 min on 16 vCPUs (AMD EPYC)."]}}